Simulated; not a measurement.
{"formula": "YPt5Sb", "space_group": "P4/mmm", "property": "electron–phonon coupling and superconductivity", "method": {"name": "Harmonic phonons and their coupling to the electrons by linear response in PBEsol, with spin–orbit coupling, and then the isotropic Eliashberg equations, with an assumed μ* of 0.13, the conventional value (arXiv:cond-mat/9604124), which we take at the phonons' root mean square energy", "program": "dft", "known_error": "In our tests on 11 heavy superconductors it gave 0.4 to 3.4 times the measured transition temperatures, and typically 0.8 times."}, "notes": ["The mesh of phonons stands for a supercell 11 Å wide. The electrons' smearing of 0.4 eV, with which the phonons were calculated, can hide a weak charge-density wave. For the sums over the Fermi surface, the phonons and their coupling were interpolated onto a much denser mesh.", "A transition temperature of zero means that none was found down to 0.1 K.", "It's in PBEsol since we don't run r²SCAN's linear response with spin–orbit coupling."], "caution": "Some of these results are doubtful; see the notes after them.", "values": {"electron_phonon_coupling_lambda": 0.09, "lambda_by_the_element_that_moves": {"Y": 0.01, "Pt": 0.08, "Sb": 0.01}, "three_lowest_branches_share_of_lambda_percent": 47, "most_strongly_coupled_share_of_the_zone_that_gives_half_of_lambda_percent": 28, "superconducting_temperature_K": 0.0, "superconducting_temperature_at_other_mu_star_K": {"0.10": 0, "0.16": 0}, "superconducting_temperature_anisotropic_K": 0.0, "sommerfeld_coefficient_with_phonon_enhancement_mJ_per_K2_per_mol_of_formula_units": 2.0, "states_of_both_spins_at_fermi_level_per_eV_per_atom": 0.11, "plasma_energy_eV": 2.3, "root_mean_square_fermi_speed_1e6_m_per_s": 0.56, "coupling_weighted_logarithmic_mean_phonon_energy_meV": 9.5, "coupling_weighted_root_mean_square_phonon_energy_meV": 12, "lambda_times_mean_square_phonon_energy_meV2": 14, "phonon_energy_below_which_half_of_lambda_lies_meV": 10, "highest_phonon_energy_meV": 28}, "structure": {"cell": {"a": 4.105, "c": 7.527}, "sites": [["Y", "1a", 0, 0, 0], ["Pt", "1c", 0.5, 0.5, 0], ["Pt", "4i", 0, 0.5, 0.2722], ["Sb", "1d", 0.5, 0.5, 0.5]], "relaxed_in": "r²SCAN", "starting_structure": "a guess, made by putting other elements into another crystal's structure, and relaxing or resizing it with learned potentials"}, "ground_state": {"method": "r²SCAN", "program": "dft", "energy_above_hull_meV_per_atom": 0, "magnetic_order": "none"}, "notes_on_the_results": {"notes": ["The values aren't for the structure given, but for the one to which it relaxes again in PBEsol without spin–orbit coupling, where its volume is 2.0% smaller.", "The density of states is averaged over much less than 0.1 eV, and a mean over that range differs from it.", "With an eighth of the points on the mesh for the Fermi surface, λ comes out 3% lower. The full mesh's density of states is within 3% of the converged one. The phonons' own mesh wasn't refined. At q = (0, 0, 0.5), q = (0.5, 0, 0.5) and q = (0.5, 0.5, 0.5) in the reciprocal axes of the cell that is given, where a distortion would double the primitive cell, the phonons are merely interpolated, so an instability there could be missed."]}, "run_times": {"this_property": ["PBEsol single point, 2 runs (7 atoms): 7 s (64 k-points) and 16 s (720 k-points) on 4 vCPUs (Intel Xeon).", "PBEsol relaxation (7 atoms, 294 k-points, 5 steps): 17 s on 4 vCPUs (Intel Xeon).", "PBEsol+SOC DFPT electron–phonon coupling with its ground state, Boltzmann resistivity and Eliashberg equations (7 atoms, 216 k-points, 8-point q-mesh, 4,096-point fine k- and q-mesh): 87 min on 60 vCPUs (Intel Xeon).", "Together these used 87 vCPU-hours."]}}